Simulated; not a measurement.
{"title": "On ZnF₂(110), one Zn atom takes 1 dmae in exchange for the surface's halide", "sort": "ligand exchange", "process": "A model of a step in thermal atomic layer etching. Materials and reagents are varied systematically, so this pair needn't be a known or workable etch.", "surface": "ZnF₂(110). The reacting atom is one of the top Zn atoms, chosen for its low coordination. It starts with 5 F as neighbours, of which no F is terminal.", "notation": "Each energy is that of its equation's right side less the left, so it's negative where energy is released. What isn't in square brackets is a gas. dmae is 2-dimethylaminoethoxide.", "series": [{"series": "On fluorides and fluorinated surfaces, a metal atom takes 1 dmae in exchange for the surface's halide", "what_changes": "the surface", "here": "ZnF₂(110)"}, {"series": "On ZnF₂(110), one Zn atom takes 1 of an anionic ligand in exchange for the surface's halide", "what_changes": "the ligand", "here": "dmae"}, {"series": "On ZnF₂(110), one Zn atom takes one dmae after another", "what_changes": "their number", "here": 1}], "method": {"slab": "The slab was cut from the crystal, at r²SCAN+rVV10's lattice, as a stoichiometric and nonpolar one whose ending the learned potential PET-MAD chose. Both its sides were relaxed in r²SCAN+rVV10 before its lowest atoms were held. For this record DFT relaxed all but the 40 held atoms of the slab's 144 (Zn₄₈F₉₆), in a periodic cell of 13.24 by 14.13 Å at 62° (1.65 nm²) that is 30 Å high.", "dft": "Plane-wave PAW DFT in our DFT code, with a cutoff of 570 eV (around which the plane waves fade out), the Γ point alone, Gaussian smearing of 0.02 eV and a dipole correction. Each gas is one molecule in a box, at the same cutoff. Structures were converged on r²SCAN+rVV10's own forces, to 0.03 eV/Å unless a doubt says otherwise, by our optimiser, in which a learned potential only chooses the next point. Each energy is then a single point with a search for lower electronic states, magnetic ones included. The values in HSE06-D3(BJ), rev-vdW-DF2, RPBE and ωB97M-V are such single points on r²SCAN+rVV10's structures, and not those methods' own minima or saddles. RPBE has no dispersion term, so can put a state that dispersion binds, as it does a large adsorbed molecule, far too high.", "search": "Each changed surface was searched with the potential PET-MAD-S 1.6, learned from r²SCAN without spin, with D3(BJ) added, in 144 to 624 relaxations from random starts, short hot dynamics, ligands placed anew and hops of anions. Only forms in which every ligand is whole and bonded to the reacting atom, and no other metal atom has moved by over 1.6 Å, were counted. Those counts include a deeper search, from new starts and with more moves of anions, for the surface without its Zn atom and 2 F. The vacancy was also searched without the limit on moves. Molecules' shapes and spins were searched with the learned potential OrbMol-v2. DFT relaxed the lowest one or few of each, and its own lowest is given. A lower form may exist.", "crystal": "The bulk crystal is ZnF₂ in the space group P4_2/mnm, relaxed in r²SCAN+rVV10, with a 5×5×7 mesh of k-points."}, "known_errors": ["This sort missed our check against the temperatures at which chlorosilanes and TiCl₄ begin to etch fluoride powders, which tests only an order. Over 17 cases, the energy of an atom's whole removal from one flat face in r²SCAN+rVV10 put 28 of 38 like pairs (74%) in the measured order, where the mark was 75% and chance gives 50%. Those cases rest on seven slabs, and no other ligand or sort of surface was tested.", "A search with twice the effort and another seed led DFT to a form of one of the changed surfaces over 0.1 eV lower in 11 of 46 repeated cases (by up to 1.33 eV). Those repeats were made without any deeper search. On halides, slabs with 1.5 to 2.1 times the atoms changed 12 cases' energies by 0.076 eV on average (2.1% of their mean size), and by at most 0.22. VASP, on the same structures and where it found the same total moments, changed 26 cases' energies by 0.035 eV on average (1.3% of their mean size), and by at most 0.18. A finer k-mesh changed 24 cases' energies by 0.007 eV on average (0.2% of their mean size), and by at most 0.08.", "With two or more ligands on the atom, one search alone can miss a far lower form. ", "Molecules and crystals passed our check of the changes between like cases, against measured or tabulated enthalpies, which include the vibrations that these energies lack. r²SCAN+rVV10's mean errors, with their shares of the enthalpies' mean size, were 0.17 eV (5%) for 19 sublimations of halides, 0.10 eV (9%) for 13 gaseous dimers and adducts, 0.31 eV (33%) for 9 gas reactions that each exchange two to four F for Cl (half of it from InF₃ alone) and 0.33 eV (35%) for 4 reactions that form gaseous acetylacetonates. In the first two groups its values mostly lie above the enthalpies. On r²SCAN+rVV10's structures the four shares were 4, 8, 50 and 52% in HSE06-D3(BJ); 11, 10, 39 and 46% in rev-vdW-DF2; 43, 42, 41 and 53% in RPBE; 4, 5, 35 and 24% in ωB97M-V.", "Energies are electronic ones, extrapolated to no smearing, with no zero-point, thermal or entropy terms and no spin–orbit coupling. They hold for this slab and coverage, and the slab's size wasn't varied for this case.", "These are differences between minima. No barrier was calculated, nor any decomposition of the ligands, and each gas is the one written molecule, though some would condense or form larger ones."], "values": [{"quantity": "energy to take up the last ligand from its acid", "definition": "[the starting surface] + Hdmae → [the surface with 1 dmae on its Zn atom and 1 F fewer] + HF", "eV": {"r²SCAN+rVV10": -1.21, "HSE06-D3(BJ)": -1.08, "rev-vdW-DF2": -1.07, "RPBE": 0.1, "ωB97M-V": -1.23}, "agreement": "The 4 methods with dispersion agree on the sign, and span 0.16 eV, or 13% of r²SCAN+rVV10's value. RPBE, without dispersion, has the opposite sign to r²SCAN+rVV10."}, {"quantity": "energy for the atom to leave with its ligands", "definition": "[the surface with 1 dmae on its Zn atom and 1 F fewer] → [the surface without its Zn atom and 2 F] + ZnF(dmae)", "eV": {"r²SCAN+rVV10": 4.89, "HSE06-D3(BJ)": 4.37, "rev-vdW-DF2": 3.91, "RPBE": 1.69, "ωB97M-V": 4.78}, "agreement": "The 4 methods with dispersion agree on the sign, and span 0.98 eV, or 20% of r²SCAN+rVV10's value. RPBE, without dispersion, has the same sign as r²SCAN+rVV10."}, {"quantity": "energy for the atom to leave as its plain halide", "definition": "[the starting surface] → [the surface without its Zn atom and 2 F] + ZnF₂", "eV": {"r²SCAN+rVV10": 4.03, "HSE06-D3(BJ)": 3.59, "rev-vdW-DF2": 3.09, "RPBE": 1.83, "ωB97M-V": 3.85}, "agreement": "The 4 methods with dispersion agree on the sign, and span 0.94 eV, or 23% of r²SCAN+rVV10's value. RPBE, without dispersion, has the same sign as r²SCAN+rVV10."}, {"quantity": "energy of the whole removal from this site", "definition": "[the starting surface] + Hdmae → [the surface without its Zn atom and 2 F] + ZnF(dmae) + HF", "eV": {"r²SCAN+rVV10": 3.67, "HSE06-D3(BJ)": 3.29, "rev-vdW-DF2": 2.83, "RPBE": 1.79, "ωB97M-V": 3.55}, "agreement": "The 4 methods with dispersion agree on the sign, and span 0.84 eV, or 23% of r²SCAN+rVV10's value. RPBE, without dispersion, has the same sign as r²SCAN+rVV10."}, {"quantity": "energy of the vacancy's healing", "definition": "[the surface without its Zn atom and 2 F] → [the surface without its Zn atom and 2 F, with its other metal atoms free to change sites]", "eV": {"HSE06-D3(BJ)": -0.65, "rev-vdW-DF2": -0.64, "RPBE": -0.57, "ωB97M-V": -0.68}}, {"quantity": "energy of the whole removal from the bulk crystal", "definition": "[one Zn atom's share of the bulk crystal] + Hdmae → ZnF(dmae) + HF", "eV": {"r²SCAN+rVV10": 2.5, "HSE06-D3(BJ)": 2.28, "rev-vdW-DF2": 1.91, "RPBE": 1.24, "ωB97M-V": 2.43}, "agreement": "The 4 methods with dispersion agree on the sign, and span 0.59 eV, or 24% of r²SCAN+rVV10's value. RPBE, without dispersion, has the same sign as r²SCAN+rVV10."}], "notes": ["The energies of leaving and removal are to the vacancy at the atom's own site. Adding the energy of healing gives them once its neighbours have moved."], "states": {"about": "All of these are r²SCAN+rVV10's, unless a key names another method. An atom's number is its place in the cell, and a bonded neighbour is any atom within about 1.3 times the sum of the covalent radii. A slab's gap and edges are those of the whole thin slab at its k-points, surface states and underside included, so they aren't the material's own. Where a molecule has no bound empty level, its LUMO is a state of its box. The dipole is the whole cell's, and is positive where its positive end is on top. Numbers differ from state to state. Positions are those of the reacting atom, its ligands and their bonded neighbours, or of the atoms around a vacancy, with the vacuum along +z.", "each": [{"state": "the starting surface", "formula": "Zn₄₈F₉₆", "bonded_neighbours_Å": {"Zn43": "F87 1.96, F100 2.00, F120 2.00, F97 2.00, F123 2.00"}, "bonds_that_tie_it_to_the_surface_Å": {"Zn43": [1.96, 2.0, 2.0, 2.0, 2.0]}, "bader_charges_e": {"Zn43": 1.52}, "gap_eV": {"r²SCAN+rVV10": 3.79, "HSE06-D3(BJ)": 5.55}, "band_edges_from_the_vacuum_eV": {"r²SCAN+rVV10": {"highest_filled": -8.34, "lowest_empty": -4.55}, "HSE06-D3(BJ)": {"highest_filled": -9.63, "lowest_empty": -4.08}}, "dipole_e_Å": -0.05, "positions_Å": "Zn43 9.98 6.24 13.81; F87 9.83 6.24 11.85; F97 11.22 4.68 13.87; F100 11.22 7.80 13.88; F120 8.77 4.68 14.12; F123 8.77 7.80 14.12"}, {"state": "the surface with 1 dmae on its Zn atom and 1 F fewer", "formula": "Zn₄₈C₄H₁₀NOF₉₅", "other_starts_relaxed_by_dft_lie_higher_by_eV": [0.07, 0.09, 0.1], "bonded_neighbours_Å": {"Zn43": "F129 2.05, F100 2.06, F122 2.11, F97 2.11, F87 2.13, N147 2.11"}, "bonds_that_tie_it_to_the_surface_Å": {"Zn43": [2.05, 2.06, 2.11, 2.11, 2.13]}, "ligands'_bonds_to_metal_atoms_Å": ["dmae: O144–Zn22 1.94, O144–Zn24 1.94, N147–Zn43 2.11"], "rise_from_its_starting_place_Å": 0.3, "bader_charges_e": {"Zn43": 1.46, "O144": -1.23, "N147": -1.05, "sum over the ligands": -0.5}, "gap_eV": {"r²SCAN+rVV10": 3.06, "HSE06-D3(BJ)": 4.38}, "band_edges_from_the_vacuum_eV": {"r²SCAN+rVV10": {"highest_filled": -6.69, "lowest_empty": -3.63}, "HSE06-D3(BJ)": {"highest_filled": -7.53, "lowest_empty": -3.15}}, "dipole_e_Å": 0.8, "positions_Å": "Zn22 13.29 4.66 13.92; Zn24 13.29 7.82 13.91; Zn43 10.15 6.25 14.10; F87 9.89 6.24 11.99; F97 8.75 4.66 14.06; F100 11.24 7.93 13.68; F122 8.75 7.82 14.07; F129 11.23 4.54 13.76; O144 13.04 6.24 15.01; C145 12.84 6.20 16.40; C146 11.49 5.61 16.75; N147 10.31 6.35 16.21; C148 9.10 5.73 16.79; C149 10.35 7.76 16.64; H150 13.59 5.56 16.88; H151 12.95 7.21 16.82; H152 11.39 5.58 17.85; H153 11.44 4.58 16.38; H154 9.12 5.84 17.88; H155 9.07 4.67 16.55; H156 8.20 6.20 16.39; H157 9.40 8.23 16.39; H158 10.48 7.81 17.73; H159 11.18 8.29 16.16"}, {"state": "Hdmae", "formula": "C₄H₁₁NO", "bonded_neighbours_Å": {"H1": "O2 0.97"}, "bader_charges_e": {"H1": 0.57, "O2": -1.14, "N5": -1.05}}, {"state": "HF", "formula": "HF", "bonded_neighbours_Å": {"H1": "F2 0.92"}, "bader_charges_e": {"H1": 0.72, "F2": -0.72}}, {"state": "the surface without its Zn atom and 2 F", "formula": "Zn₄₇F₉₄", "other_starts_relaxed_by_dft_lie_higher_by_eV": [0.1, 0.11], "bonded_neighbours_Å": {"F86": "Zn15 1.92, Zn17 1.93", "F96": "Zn42 1.90, Zn22 1.92", "F99": "Zn24 1.90, Zn43 1.91", "F119": "Zn42 1.91, Zn36 1.92", "Zn43": "F128 1.88, F99 1.91, F90 1.99, F124 2.08, F102 2.10", "Zn36": "F131 1.91, F119 1.92, F121 1.96, F118 2.06, F120 2.14", "Zn38": "F128 1.93, F132 1.93, F131 1.95, F123 2.15, F122 2.17, F121 2.22", "Zn22": "F127 1.92, F96 1.92, F97 1.97, F94 2.00, F95 2.18"}, "gap_eV": {"r²SCAN+rVV10": 3.79, "HSE06-D3(BJ)": 5.56}, "dipole_e_Å": 0.13, "positions_Å": "Zn22 13.20 4.50 13.74; Zn36 6.74 4.86 13.82; Zn38 6.72 7.88 14.09; Zn43 10.00 9.27 13.84; F86 9.79 6.23 11.87; F96 11.29 4.52 13.95; F99 11.41 7.98 13.91; F119 8.34 4.06 14.52"}, {"state": "ZnF(dmae)", "formula": "ZnC₄H₁₀NOF", "bonded_neighbours_Å": {"Zn1": "F2 1.76, O3 1.81, N6 2.16"}, "bader_charges_e": {"Zn1": 1.27, "F2": -0.73, "O3": -1.16, "N6": -1.08}, "homo_lumo_gap_eV": {"r²SCAN+rVV10": 4.98, "HSE06-D3(BJ)": 5.88}, "positions_Å": "Zn1 6.74 8.96 9.39; F2 6.35 8.26 10.95; O3 6.59 9.97 7.90; C4 7.73 9.92 7.10; C5 8.47 8.59 7.24; N6 8.65 8.25 8.67; C7 8.89 6.82 8.88; C8 9.71 9.05 9.29; H9 7.46 10.04 6.05; H10 8.42 10.75 7.34; H11 9.44 8.60 6.73; H12 7.86 7.80 6.80; H13 9.84 6.51 8.43; H14 8.09 6.24 8.44; H15 8.92 6.62 9.95; H16 9.74 8.83 10.36; H17 10.68 8.82 8.85; H18 9.50 10.11 9.16"}, {"state": "ZnF₂", "formula": "ZnF₂", "bonded_neighbours_Å": {"Zn1": "F3 1.71, F2 1.71"}, "bader_charges_e": {"Zn1": 1.36, "F3": -0.68}}, {"state": "the surface without its Zn atom and 2 F, with its other metal atoms free to change sites", "formula": "Zn₄₇F₉₄", "other_starts_relaxed_by_dft_lie_higher_by_eV": [0.11], "bonded_neighbours_Å": {"Zn38": "F122 1.93, F86 1.97, F96 2.01, F120 2.03, F131 2.03", "F86": "Zn38 1.97, Zn15 2.03, Zn17 2.03", "F96": "Zn42 1.98, Zn38 2.01, Zn22 2.12", "F120": "Zn24 2.03, Zn43 2.03, Zn38 2.03", "Zn43": "F122 1.93, F90 1.97, F101 2.01, F120 2.03, F123 2.03", "Zn42": "F82 1.96, F96 1.98, F115 2.00, F93 2.01, F131 2.02", "Zn24": "F128 1.94, F127 1.94, F120 2.03, F98 2.03, F99 2.14, F97 2.14", "Zn36": "F119 1.88, F130 1.91, F117 2.01, F118 2.07, F131 2.07"}, "gap_eV": {"r²SCAN+rVV10": 3.79, "HSE06-D3(BJ)": 5.55}, "dipole_e_Å": 0.3}]}, "run_times": ["r²SCAN+rVV10 relaxation in our DFT code, with the learned potential PET-MAD choosing the steps, 10 runs (141 to 159 atoms): 34 to 183 s each on 16 vCPUs (AMD EPYC, Intel Xeon).", "r²SCAN+rVV10 single point in our DFT code, with a search for lower electronic states, 10 runs (141 to 159 atoms): 64 to 329 s each on 16 vCPUs (AMD EPYC, Intel Xeon).", "search for low forms with the learned potential PET-MAD and D3(BJ), 4 runs (141 to 159 atoms): 1,370 to 4,785 s each on 16 vCPUs (AMD EPYC, Intel Xeon).", "search for low forms with the learned potential PET-MAD and D3(BJ), 2 runs (141 to 144 atoms): 1,988 to 2,667 s each on 32 vCPUs (AMD EPYC, Intel Xeon).", "rev-vdW-DF2 single point in our DFT code, with a search for lower electronic states, 4 runs (141 to 159 atoms): 45 to 85 s each on 16 vCPUs (AMD EPYC).", "RPBE single point in our DFT code, with a search for lower electronic states, 4 runs (141 to 159 atoms): 33 to 151 s each on 16 vCPUs (AMD EPYC, Intel Xeon).", "HSE06-D3(BJ) single point in our DFT code, with a search for lower electronic states, 2 runs (141 to 144 atoms): 16 to 18 s each on one H200.", "ωB97M-V single point in our DFT code, with a search for lower electronic states, 2 runs (141 to 144 atoms): 42 to 44 s each on one H200.", "HSE06-D3(BJ) single point in our DFT code, with a search for lower electronic states, 2 runs (141 to 159 atoms): 18 to 35 s each on one H100.", "ωB97M-V single point in our DFT code, with a search for lower electronic states, 2 runs (141 to 159 atoms): 42 to 50 s each on one H100.", "search for a molecule's low forms with the learned potential OrbMol-v2, 4 runs (2 to 18 atoms): 10 to 43 s each on 8 vCPUs (AMD EPYC).", "r²SCAN+rVV10 relaxation of a molecule in our DFT code, with the learned potential OrbMol-v2 choosing the steps, 4 runs (2 to 18 atoms): 12 to 26 s each on 16 vCPUs (AMD EPYC).", "r²SCAN+rVV10 single point of a molecule in our DFT code, with a search for lower electronic states, 4 runs (2 to 18 atoms): 30 to 179 s each on 8 vCPUs (AMD EPYC, Intel Xeon).", "rev-vdW-DF2 single point of a molecule in our DFT code, with a search for lower electronic states, 4 runs (2 to 18 atoms): 16 to 104 s each on 8 vCPUs (AMD EPYC, Intel Xeon).", "RPBE single point of a molecule in our DFT code, with a search for lower electronic states, 4 runs (2 to 18 atoms): 9 to 44 s each on 8 vCPUs (AMD EPYC, Intel Xeon).", "HSE06-D3(BJ) single point of a molecule in our DFT code, with a search for lower electronic states (17 atoms): 17 s on one H200.", "ωB97M-V single point of a molecule in our DFT code, with a search for lower electronic states (17 atoms): 19 s on one H200.", "HSE06-D3(BJ) single point of a molecule in our DFT code, with a search for lower electronic states, 2 runs (2 to 3 atoms): 19 to 22 s each on 8 vCPUs (AMD EPYC).", "ωB97M-V single point of a molecule in our DFT code, with a search for lower electronic states, 2 runs (2 to 3 atoms): 60 to 66 s each on 8 vCPUs (AMD EPYC).", "HSE06-D3(BJ) single point of a molecule in our DFT code, with a search for lower electronic states (18 atoms): 68 s on 16 vCPUs (Intel Xeon 6975P-C).", "ωB97M-V single point of a molecule in our DFT code, with a search for lower electronic states (18 atoms): 99 s on 16 vCPUs (AMD EPYC).", "r²SCAN+rVV10 single point of the bulk crystal in our DFT code, with a search for lower electronic states (6 atoms): 3 s on 16 vCPUs (AMD EPYC).", "rev-vdW-DF2 single point of the bulk crystal in our DFT code, with a search for lower electronic states (6 atoms): 4 s on 16 vCPUs (AMD EPYC).", "RPBE single point of the bulk crystal in our DFT code, with a search for lower electronic states (6 atoms): 3 s on 16 vCPUs (AMD EPYC).", "HSE06-D3(BJ) single point of the bulk crystal in our DFT code, with a search for lower electronic states (6 atoms): 47 s on 16 vCPUs (AMD EPYC).", "ωB97M-V single point of the bulk crystal in our DFT code, with a search for lower electronic states (6 atoms): 15 s on one H200."]}